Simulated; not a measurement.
{"formula": "Lu2Sc2Si2C", "space_group": "I4/mmm", "property": "band gap", "method": {"name": "HSE06, without phonons or spin–orbit coupling", "program": "dft", "known_error": "In our tests HSE06 closed several narrow gaps, of up to 0.3 eV, and an optical one of 0.75 eV. A zero can also be false where the real crystal has a lower symmetry."}, "values": {"band_gap_eV": 0.0}, "structure": {"cell": {"a": 4.343, "c": 14.604}, "sites": [["Lu", "4e", 0, 0, 0.1658], ["Sc", "4c", 0, 0.5, 0], ["Si", "4e", 0, 0, 0.3646], ["C", "2a", 0, 0, 0]], "relaxed_in": "r²SCAN", "starting_structure": "a guess, made by putting other elements into another crystal's structure, and relaxing or resizing it with learned potentials"}, "ground_state": {"method": "r²SCAN", "program": "dft", "energy_above_hull_meV_per_atom": 0, "band_gap_eV": 0.0, "magnetic_order": "none"}, "notes_on_the_results": {"notes": ["The valence and conduction bands overlap, by at least 0.31 eV."]}, "run_times": {"this_property": ["HSE06 single point with band energies (7 atoms, 147 k-points, bands at 7 k-points): 36 s on 16 vCPUs (Intel Xeon)."]}}